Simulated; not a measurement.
{"formula": "BaFeN3", "space_group": "C2/m", "property": "magnetic ground state among collinear orders", "method": {"name": "r²SCAN", "program": "dft", "known_error": "On metals of V to Ni other than oxides and halides in our tests, it told rightly whether a magnet has a net moment or is an antiferromagnet in 82 of 96, made strong magnets' net moments 14% too large on average, and gave moments to 13 of 22 that have no magnetic order. Its competing phases and elements may have used any of our builds. Put on one zero, their energies agreed within 0.13 meV per atom in nine of ten, but about one magnetic run in fifty ended in another state."}, "notes": ["The moments are spins alone, and a site's is that within a sphere whose radius is about 0.4 of its atom's shortest bond.", "A label such as N1 counts that element's sites, in the structure's order.", "Plain r²SCAN's moments in the antiferromagnetic metals that we tested were about right where the measured ones are large, but 1 to 2 μB too high where those are about 2 μB or less. Plain r²SCAN also gives moments, small or large, to many metals that have no magnetic order."], "caution": "Some of these results are doubtful; see the notes after them.", "values": {"magnetic_order": "antiferromagnetic", "kind_of_order_is_decided_in_this_method": true, "net_moment_μB_per_formula_unit": 0.0, "site_moments_μB": {"Fe": [2.0, -2.0], "N1": [0.07, -0.07], "N3": [0.05, -0.05]}, "list_of_orders": [{"order": "the ground state's order (spins opposed in all of the Fe–Fe pairs at 2.27 Å, none at 4.22 Å, none at 5.56 Å, none at 6.24 Å and all at 6.27 Å)", "energy_meV_per_magnetic_atom": -331}, {"order": "spins opposed in all of the Fe–Fe pairs at 2.27 Å, none at 4.22 Å, all at 5.56 Å, none at 6.24 Å and all at 6.27 Å", "energy_meV_per_magnetic_atom": -289}, {"order": "spins opposed in all of the Fe–Fe pairs at 2.27 Å, none at 4.22 Å, all at 5.56 Å, all at 6.24 Å and none at 6.27 Å", "energy_meV_per_magnetic_atom": -288}, {"order": "spins opposed in all of the Fe–Fe pairs at 2.27 Å, all at 4.22 Å, none at 5.56 Å, half at 6.24 Å and half at 6.27 Å", "energy_meV_per_magnetic_atom": -221}, {"order": "parallel spins (1.6 μB on Fe)", "energy_meV_per_magnetic_atom": 0}]}, "structure": {"cell": {"a": 11.74, "b": 4.223, "c": 7.668, "beta": 98.28}, "sites": [["Ba", "4i", 0.1841, 0, 0.2777], ["Fe", "4i", 0.4688, 0, 0.3528], ["N", "4i", 0.363, 0, 0.9847], ["N", "4i", 0.3835, 0, 0.5304], ["N", "4i", 0.411, 0, 0.1296]], "relaxed_in": "r²SCAN", "starting_structure": "a calculated one from the Alexandria database"}, "ground_state": {"method": "r²SCAN", "program": "dft", "energy_above_hull_meV_per_atom": 146}, "notes_on_the_results": {"notes": ["By their coarse meshes of k-points, the list's energies can be several meV off.", "The crystal lies 146 meV per atom above another structure of this formula, one from Alexandria in space group Cmcm.", "Spins are opposed in all of the Fe–Fe pairs at 2.27 Å. The spins form (001) layers 2.2 to 5.4 Å apart, two up and two down.", "This is the lowest state found from 26 collinear starts. The list's distances and energies, per Fe, are from rougher runs with fewer k-points, on one structure close to the final one. With the two compared states relaxed and with the full k-points, this state lies 237 meV per Fe below parallel spins. The list leaves out further states, from −0.9 up.", "Without a U, r²SCAN may turn an insulating nitride with moments into a metal: in our tests HSE06 opened a gap of over 0.3 eV in 12 of 40 such metals."]}}